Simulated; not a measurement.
{"formula": "GeS", "space_group": "Pnma", "property": "point defect", "of": {"defect": "F on S's site"}, "method": {"name": "DD-RSH-CAM supercell at one k-point, with the atoms held where r²SCAN+rVV10 left them after a search in PBEsol, and corrected for its size", "program": "VASP 6.6.1, with our DFT code for the band gap and the permittivities, and pydefect 0.10.1 for the correction", "known_error": "Seventeen donors' levels were 0.19 eV from measured ones on average, but the six deeper than 0.1 eV were 0.4 off and the worst 1.7."}, "notes": ["Charges from +1 to −1 were calculated, in a supercell of 48 atoms whose images lie 9.6 Å apart. There, at one mean-value k-point, away from Γ, VASP relaxed nine defect structures with PBEsol, and then, with r²SCAN+rVV10, the best at each charge that the defect held. A relaxation stops, often at its first step in the second functional, once it is predicted to gain under 4 meV more in the first or 8 meV in the second, and that gain is counted. One that runs out of steps may have up to 50 meV left. The size correction (after Kumagai and Oba) uses a static permittivity of 16 to 20 by axis.", "Only the nearest neighbours are listed, so longer bonds may be left out.", "The remaining notes are on the crystal's structure and ground state.", "The gap in r²SCAN+rVV10 is typically 20 to 30% too narrow, by our tests."], "structure": {"cell": {"a": 10.573, "b": 3.605, "c": 4.424}, "sites": [["Ge", "4c", 0.1244, 0.25, 0.1302], ["S", "4c", 0.3476, 0.25, 0.9902]], "relaxed_in": "r²SCAN+rVV10", "starting_structure": "a measured one from the Crystallography Open Database"}, "values": {"host_band_gap_eV": 1.65, "stable_charges": [1, -1], "transition_levels": [{"charges": "+1/-1", "above_valence_band_eV": 1.12, "below_conduction_band_eV": 0.53}]}, "ground_state": {"method": "r²SCAN+rVV10", "program": "our DFT code", "energy_above_hull_meV_per_atom": 20, "magnetic_order": "none"}, "notes_on_the_results": {"notes": ["VASP then ran DD-RSH-CAM on three of the defect's structures and on the perfect cell, with the atoms held. Those are the states that were stable in r²SCAN or might become so, and the hybrid hasn't tested any other charge. The valence-band top is the perfect cell's highest level, moved by r²SCAN's step from its k-point to the true top, and the gap of 1.6 eV is DD-RSH-CAM's by our DFT code. DD-RSH-CAM's share of exact exchange falls from 100% at short range to 9% at long range, which is the inverse of the crystal's electronic permittivity, and is half way between at 0.4 Å.", "As the Fermi level rises through the gap, the defect's charge goes from +1 to −1. (+1/−1) lies 1.12 eV above the valence-band top and 0.53 eV below the conduction-band bottom. It takes more than one electron at once (negative U), and there the charge 0 lies 0.17 eV higher.", "Counting from the valence-band top, the study from r²SCAN+rVV10's energies, in HSE06's gap of 1.7 eV, has (+1/−1) at 1.05 eV. That puts (+1/−1) 0.64 eV below HSE06's conduction-band bottom.", "At a charge of +1, it has 2 Ge at 2.04 to 2.11 Å, where S had 3 Ge at 2.43 Å, and lies 0.5 Å off the site, and one Ge atom has moved 0.7 Å away from the defect's site. At a charge of −1, it has 1 Ge at 1.89 Å, where S had 3 Ge at 2.43 Å, and lies 0.9 Å off the site, and 2 Ge atoms have moved 0.8 to 1.0 Å off their sites."]}, "run_times": {"this_property": ["Our DFT code, r²SCAN DFPT permittivity and Born charges with their ground state (8 atoms, 120 k-points, 576-point k-mesh for the density and further k-points of its own for the field's response): 35 s on 16 vCPUs (AMD EPYC).", "Our DFT code, RPA@r²SCAN dielectric matrix at one q-point with its ground state (8 atoms, 4 k-points, 703 empty bands, 150 eV screening cutoff): 10 s on 16 vCPUs (AMD EPYC).", "Our DFT code, DD-RSH-CAM single point (8 atoms, 96 k-points): 46 s on 16 vCPUs (AMD EPYC).", "Our DFT code, DD-RSH-CAM's screened stand-in single point with band energies (8 atoms, 96 k-points, bands at 3 k-points): 66 s on 16 vCPUs (AMD EPYC).", "Our DFT code, r²SCAN single point, 2 runs (8 atoms): 4 s (60 k-points) and 7 s (240 k-points) on 4 vCPUs (AMD EPYC).", "Our DFT code, r²SCAN single point with band energies, 3 runs (8 atoms): from 4 s (60 k-points, bands at 14 k-points) to 10 s (60 k-points, bands at 100 k-points) on 4 vCPUs (AMD EPYC), summing to 21 s.", "Our DFT code, HSE06 single point with band energies (8 atoms, 96 k-points, bands at 3 k-points): 56 s on 16 vCPUs (AMD EPYC).", "Our DFT code, r²SCAN DFPT Γ-point phonons, permittivity and Born charges with their ground state (8 atoms, 120 k-points, 576-point k-mesh for the density and further k-points of its own for the field's response): 55 s on 16 vCPUs (AMD EPYC).", "pydefect, finite-size charge corrections, 10 runs: 2 to 3 s each on 4 vCPUs, summing to 21 s.", "Its runs, timed or not, include those on the perfect crystal, and the semilocal search for the defect's structures."]}}